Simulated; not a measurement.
{"formula": "Ag5ZnSn", "space_group": "P4/mmm", "property": "plasma frequency and Fermi velocity", "method": {"name": "r²SCAN", "program": "The DFT code and BoltzTraP2 26.3.1", "known_error": "In our tests on 28 metals, its plasma frequencies missed the measured ones by 13% in the median and were mostly too high, most of all in the magnets Fe and FeSn, at 1.7 and 2.6 times the measured."}, "notes": ["BoltzTraP2 interpolated the bands from 924 irreducible k-points. The sums over the Fermi surface are at 300 K, without spin–orbit coupling. The plasma frequency is Drude's, unscreened. All electrons are taken to have one mean free path λ, which isn't calculated. Correlations that make electrons heavier are left out.", "The remaining notes are on the crystal's structure and ground state.", "r²SCAN puts grey tin, the reference for Sn, about 0.1 eV per atom too far below white tin, the metal (against the real difference in Mehl et al., arXiv:2010.07168). So a metal's formation energy can be about 0.1 eV too high for each Sn atom, as our fit to measured intermetallics also finds, with a wide scatter. That changes its energy above the hull only where elemental Sn is a competing phase."], "values": {"plasma_frequency_eV": 7.42, "rms_fermi_velocity_1e5_m_per_s": 11.0, "resistivity_times_mean_free_path_1e-16_ohm_m2": 10.1, "lowest_plasma_frequency_eV": 6.77, "highest_plasma_frequency_eV": 7.73, "resistivity_times_mean_free_path_along_best_axis_1e-16_ohm_m2": 9.28, "resistivity_times_mean_free_path_along_worst_axis_1e-16_ohm_m2": 12.4}, "structure": {"cell": {"a": 4.324, "c": 6.974}, "sites": [["Ag", "1a", 0, 0, 0], ["Ag", "4i", 0, 0.5, 0.2876], ["Zn", "1b", 0, 0, 0.5], ["Sn", "1c", 0.5, 0.5, 0]], "relaxed_in": "r²SCAN", "starting_structure": "a calculated one from the Alexandria database"}, "ground_state": {"method": "r²SCAN", "program": "dft", "energy_above_hull_meV_per_atom": 96, "magnetic_order": "none"}, "notes_on_the_results": {"notes": ["The plasma frequency is 7.73 eV in the ab plane and 6.77 along c, with a root mean square of 7.42. On their own k-mesh, these sums have 0.33 states per eV and atom at the Fermi level.", "The resistivity times λ is 9.28 × 10⁻¹⁶ Ω m² in the ab plane and 12.4 along c, with a harmonic mean of 10.1."]}, "run_times": {"this_property": ["r²SCAN single point with band energies, 2 runs (7 atoms, 384 k-points): 14 s (bands at 72 k-points) and 20 s (bands at 160 k-points) on 4 vCPUs (AMD EPYC).", "r²SCAN single point with band energies, 5 runs (7 atoms, 384 k-points): from 6 s (bands at 360 k-points) to 11 s (bands at 924 k-points) on 16 vCPUs (AMD EPYC), summing to 45 s.", "BoltzTraP2, band interpolation and Boltzmann transport, 4 runs (7 atoms, 5 bands): from 8 s (160 irreducible k-points) to 15 s (924 irreducible k-points) on 4 vCPUs (AMD EPYC), summing to 42 s.", "Together these used 17 vCPU-minutes."]}}